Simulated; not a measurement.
{"layers_of": "NH3", "formula": "H3N", "series": "Only the coverage changes.", "face": "CoSi₂(111)", "about": "Part of a network of reactions for the thermal atomic layer deposition of CoSi2 on itself. The slab was cut from the crystal at rev-vdW-DF2's lattice (a = 5.349 Å), and is 10.7 Å thick, with its lowest 50% of atoms held and Si outermost. In rev-vdW-DF2 it had the lowest surface energy of 18 endings of 9 low-index faces that aren't polar, each in its smallest cell, at chemical potentials midway between those of the film's equilibria with its two neighbouring solids. In rev-vdW-DF2's tests of this slab with Cl, CO and an adatom, a finer k-mesh than the energies' moved an energy of adsorption by up to 0.02 eV (1.6%), a wider cell (where the site was the same) by 0.01 eV (1.2%), and more held layers by 0.09 eV (7.5%), where the percentages are of those energies' mean size.", "method": "Plane-wave PAW DFT in our DFT code. rev-vdW-DF2 made the structures and vibrations, from starts that learned potentials proposed, and r²SCAN+rVV10, optB88-vdW and RPBE are single points on those structures. optB88-vdW is close kin to rev-vdW-DF2, so their agreement shows little. RPBE has no dispersion, so it binds large fragments too weakly, to the slab and to each other. A star marks what is adsorbed. Energies are electronic, with no zero-point energy unless they say so. PET-MAD ran with D3 dispersion. The slab is Co36Si72, with its lowest 54 atoms held, in a cell of 1.12 nm² by 27.5 Å, with a dipole correction. Its k-mesh is 2×2 shifted for structures and 3×3 shifted for energies, which are extrapolated from a Gaussian smearing of 0.2 eV. Each energy had a search for lower electronic states. rev-vdW-DF2's also tested for a magnet, and the other methods have spin only where it found one. Each layer is the lowest that was found with every copy whole and touching the slab, and with no atom of the slab over about 1.8 Å from its site. It has to repeat with the cell, so an order that doesn't fit is missed. Copies may not come within bonding distance, of about 1.25 single bonds, except by metal, Si or B atoms, or as bare P. Nothing here tests a layer against breaking up, or against a compound of the film.", "known_errors": ["Against 9 binding energies of H, O and small molecules on Ru, Rh and Ir, derived from measurements, the mean absolute error was 0.33 eV (29% of the mean size) in rev-vdW-DF2, 0.49 (43%) in r²SCAN+rVV10, 0.33 (29%) in optB88-vdW and 0.29 (25%) in RPBE. In rev-vdW-DF2, all of them were too strong. RPBE's error is mostly that of NH₃ and two alkanes, which it binds too weakly or not at all. In rev-vdW-DF2, 7 differences between them of over 0.2 eV (0.61 on average) were 25% off, and 100% had the right sign. So rev-vdW-DF2 missed our pass mark (0.2 eV and 25%, with differences under 50% off and 85% right in sign). Trends between faces are barely tested. No measured case had a halogen, a precursor or a large ligand, or was on Mo or a compound.", "Against the 7 densest layers seen in vacuum on Ru and Rh, the mean absolute error was 0.10 of a layer (17% of the mean size) in rev-vdW-DF2, 0.14 (23%) in r²SCAN+rVV10, 0.10 (17%) in optB88-vdW and 0.08 (14%) in RPBE. Ours end where one more molecule binds by under 30 kT, partly at assumed temperatures, and Cl's and Br's were 56% and 31% too dense in rev-vdW-DF2, though slow sticking may limit the measured ones. Against 2 measured falls of binding with coverage on Ru, the mean absolute error was 0.18 eV (41% of the mean size) in rev-vdW-DF2, 0.15 (34%) in r²SCAN+rVV10, 0.18 (40%) in optB88-vdW and 0.07 (16%) in RPBE. So rev-vdW-DF2 met our pass mark (20% in the layers, and 0.2 eV and 50% in the falls). No measured case was of a large ligand, or on Mo or a compound.", "For 42 random fragments and faces, a search twice as long from another seed differed by 0.010 eV a copy on average over 216 counts (4% of their mean change with coverage), and 0.24 at worst, where no atom of the slab had moved by over 0.8 Å. Where one had, it was 0.037 eV a copy on average over 69 counts (11% of their mean change with coverage), and 0.23 at worst.", "In 54 random cases with no spin in the narrower cells, VASP's r²SCAN+rVV10 gave the changes in a copy's mean energy with coverage within 0.011 eV of this program's on average (2.4% of their mean size), and 0.05 eV at worst."], "search": "At each count the learned potential PET-MAD began 80 to 96 relaxations, of ordered and random arrangements and of changes to the lowest. Another learned potential also ranked the lowest, with short anneals. DFT relaxed up to 4 of each count, and a lower one may exist.", "reaction": "NH3(g) → NH3*", "how_to_read": "A further copy's energy is the mean for those added since the row before. Structures have z from the clean slab's highest atom, and leave out H. Distances between copies leave out H. Only the last listed copy vibrates, with everything else still, and it needn't be a typical one.", "clean_face_in_rev-vdW-DF2": {"sides_Å": [[11.35, 0.0], [-5.67, 9.83]], "repeats_of_its_smallest_cell": 9, "work_function_eV": 5.15, "highest_atoms_Å": "Si 0.03 2.17 -1.44; Si -1.86 5.44 -1.44; Si -3.75 8.72 -1.44; Si 3.81 2.17 -1.44; Si 1.92 5.44 -1.44; Si 0.03 8.72 -1.44; Si 7.59 2.17 -1.44; Si 5.70 5.44 -1.44; Si 3.81 8.72 -1.44; Co 1.92 1.08 -0.68; Co 0.03 4.35 -0.68; Co -1.86 7.63 -0.68; Co 5.70 1.08 -0.68; Co 3.81 4.35 -0.68; Co 1.92 7.63 -0.68; Co 9.48 1.08 -0.68; Co 7.59 4.35 -0.68; Co 5.70 7.63 -0.68; Si 11.37 -0.01 0.00; Si 9.48 3.26 0.00; Si 7.59 6.54 0.00; Si 3.80 -0.01 0.00; Si 1.91 3.26 0.00; Si 0.02 6.54 0.00; Si 7.59 -0.01 0.00; Si 5.70 3.26 0.00; Si 3.80 6.54 0.00"}, "layers": [{"copies": 1, "per_nm²": 0.9, "each_further_copy_eV": {"rev-vdW-DF2": -0.87, "r²SCAN+rVV10": -1.08, "optB88-vdW": -0.84, "RPBE": -0.47, "range": "0.61 eV, 75% of their mean size (0.24 eV without RPBE)", "signs": "agree"}, "in_rev-vdW-DF2": {"copies_by_their_bonds": {"N to 1 Si": 1}, "bonds_to_the_slab_Å": {"N–Si": "1.99"}, "mean_bader_charge_e": 0.02, "work_function_eV": 4.09, "largest_move_of_a_slab_atom_Å": 0.04, "the_last_copy's_wavenumbers_cm-1": "81 86 140 324 686 687 1229 1561 1562 3275 3397 3398", "structure_Å": "N 3.80 0.01 1.95"}}, {"copies": 4, "per_nm²": 3.6, "each_further_copy_eV": {"rev-vdW-DF2": -0.4, "r²SCAN+rVV10": -0.5, "optB88-vdW": -0.38, "RPBE": 0.02, "range": "0.52 eV, 160% of their mean size (0.12 eV without RPBE)", "signs": "too near zero to tell"}, "mean_of_all_copies_eV": {"rev-vdW-DF2": -0.52, "r²SCAN+rVV10": -0.65, "optB88-vdW": -0.49, "RPBE": -0.11}, "in_rev-vdW-DF2": {"copies_by_their_bonds": {"N to 1 Si": 4}, "bonds_to_the_slab_Å": {"N–Si": "2.04 to 2.05"}, "to_the_nearest_other_copy_Å": "4.23 to 4.26", "mean_bader_charge_e": -0.05, "work_function_eV": 2.23, "largest_move_of_a_slab_atom_Å": 0.06, "the_last_copy's_wavenumbers_cm-1": "70 70 180 259 597 598 1092 1552 1554 3231 3382 3384", "structure_Å": "N 9.18 2.90 1.95; N -2.07 10.26 1.95; N 4.25 6.49 1.95; N -0.01 6.57 1.99"}}, {"copies": 6, "per_nm²": 5.4, "each_further_copy_eV": {"rev-vdW-DF2": 0.11, "r²SCAN+rVV10": 0.15, "optB88-vdW": 0.11, "RPBE": 0.55, "range": "0.44 eV, 191% of their mean size (0.04 eV without RPBE)", "signs": "agree"}, "mean_of_all_copies_eV": {"rev-vdW-DF2": -0.31, "r²SCAN+rVV10": -0.38, "optB88-vdW": -0.29, "RPBE": 0.11}, "in_rev-vdW-DF2": {"copies_by_their_bonds": {"N to 1 Si": 6}, "bonds_to_the_slab_Å": {"N–Si": "2.10 to 2.12"}, "to_the_nearest_other_copy_Å": "3.73 to 3.78", "mean_bader_charge_e": -0.1, "work_function_eV": 2.08, "largest_move_of_a_slab_atom_Å": 0.06, "the_last_copy's_wavenumbers_cm-1": "87 97 186 216 547 580 1065 1531 1558 3194 3335 3361", "structure_Å": "N 2.23 2.92 2.02; N 9.70 3.68 2.02; N 3.32 6.61 2.03; N -1.74 9.39 2.03; N 7.05 6.41 2.03; N 2.01 10.31 2.02"}}], "denser_layers": "With 7 copies DFT's relaxations left no such layer: a copy rose out of contact with the slab (7 starts). So the last row is where the search ended, and a real layer may saturate before or after it.", "lower_structures": ["In rev-vdW-DF2, with 6 in the cell, a start in which a copy rose out of contact with the slab ended 0.66 eV a cell lower, so that layer is at best metastable."], "whether_the_methods_agree_on_further_copies": {"margin_eV": 0.05, "on_each_member's_sign": {"agree": 2, "disagree": 0, "too_close_to_tell": 1}, "on_each_pair's_order": {"agree": 3, "disagree": 0}}, "at_equilibrium": {"about": "Which of these counts, or none, has the lowest free energy under 10 Pa of NH3 as an ideal gas. Every copy is given the last one's harmonic vibrations, or the nearest row's where that copy isn't bound as most are, with modes under 50 cm⁻¹ raised to that. The entropy of their arrangement is left out, so it's rough, and it says nothing of how fast the layer forms, or of whether it reacts instead.", "°C": [200, 300, 400], "copies": {"rev-vdW-DF2": [0, 0, 0], "r²SCAN+rVV10": [0, 0, 0], "optB88-vdW": [0, 0, 0], "RPBE": [0, 0, 0]}, "the_next_lowest_in_rev-vdW-DF2": ["1, at +0.28 eV a cell", "1, at +0.50 eV a cell", "1, at +0.72 eV a cell"]}, "run_times": ["a search for a fragment's layers with the learned potential PET-MAD (144 atoms): 2,153 s on 16 vCPUs (AMD EPYC).", "anneals by molecular dynamics, and relaxations with a learned potential, and not DFT, 4 runs (112 to 136 atoms): 93 to 157 s each on one shared H100.", "relaxations with a learned potential, and not DFT, 4 runs (112 to 136 atoms): 1 to 5 s each on one shared H100.", "rev-vdW-DF2 relaxation of a slab in our DFT code, 19 runs (108 to 136 atoms): 32 to 504 s each on 16 vCPUs (AMD EPYC).", "rev-vdW-DF2 single point on a slab in our DFT code, with a search for lower electronic states, 5 runs (108 to 132 atoms): 19 to 456 s each on 16 vCPUs (AMD EPYC).", "r²SCAN+rVV10 single point on a slab in our DFT code, with a search for lower electronic states, 4 runs (108 to 132 atoms): 115 to 227 s each on 16 vCPUs (AMD EPYC).", "optB88-vdW single point on a slab in our DFT code, with a search for lower electronic states, 4 runs (108 to 132 atoms): 45 to 101 s each on 16 vCPUs (AMD EPYC).", "RPBE single point on a slab in our DFT code, with a search for lower electronic states, 4 runs (108 to 132 atoms): 34 to 62 s each on 16 vCPUs (AMD EPYC).", "rev-vdW-DF2 force constants of an adsorbate by finite differences in our DFT code, 3 runs (112 to 132 atoms): 498 to 532 s each on 16 vCPUs (AMD EPYC)."]}